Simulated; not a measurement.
{"formula": "MgHf2Pd3", "space_group": "P4/mmm", "property": "plasma frequency and Fermi velocity", "method": {"name": "r²SCAN", "program": "The DFT code and BoltzTraP2 26.3.1", "known_error": "In our tests on 28 metals, its plasma frequencies missed the measured ones by 13% in the median and were mostly too high, most of all in the magnets Fe and FeSn, at 1.7 and 2.6 times the measured."}, "notes": ["BoltzTraP2 interpolated the bands from 462 irreducible k-points. The sums over the Fermi surface are at 300 K, without spin–orbit coupling. The plasma frequency is Drude's, unscreened. All electrons are taken to have one mean free path λ, which isn't calculated. Correlations that make electrons heavier are left out."], "values": {"plasma_frequency_eV": 5.04, "rms_fermi_velocity_1e5_m_per_s": 5.1, "resistivity_times_mean_free_path_1e-16_ohm_m2": 10.9, "lowest_plasma_frequency_eV": 3.86, "highest_plasma_frequency_eV": 5.54, "resistivity_times_mean_free_path_along_best_axis_1e-16_ohm_m2": 9.25, "resistivity_times_mean_free_path_along_worst_axis_1e-16_ohm_m2": 17.1}, "structure": {"cell": {"a": 3.269, "c": 9.897}, "sites": [["Mg", "1a", 0, 0, 0], ["Hf", "2g", 0, 0, 0.3266], ["Pd", "1d", 0.5, 0.5, 0.5], ["Pd", "2h", 0.5, 0.5, 0.1682]], "relaxed_in": "r²SCAN", "starting_structure": "a calculated one from the Alexandria database"}, "ground_state": {"method": "r²SCAN", "program": "dft", "energy_above_hull_meV_per_atom": 40, "magnetic_order": "none"}, "notes_on_the_results": {"notes": ["The plasma frequency is 5.54 eV in the ab plane and 3.86 along c, with a root mean square of 5.04. On their own k-mesh, these sums have 0.66 states per eV and atom at the Fermi level.", "The resistivity times λ is 9.25 × 10⁻¹⁶ Ω m² in the ab plane and 17.1 along c, with a harmonic mean of 10.9."]}, "run_times": {"this_property": ["r²SCAN single point with band energies, 4 runs (6 atoms, 432 k-points): from 12 s (bands at 84 k-points) to 25 s (bands at 320 k-points) on 4 vCPUs (AMD EPYC), summing to 77 s.", "r²SCAN single point with band energies (6 atoms, 432 k-points, bands at 462 k-points): 8 s on 16 vCPUs (AMD EPYC).", "BoltzTraP2, band interpolation and Boltzmann transport, 3 runs (6 atoms, 5 bands): from 8 s (192 irreducible k-points) to 9 s (462 irreducible k-points) on 4 vCPUs (AMD EPYC), summing to 26 s.", "Together these used 9.0 vCPU-minutes."]}}